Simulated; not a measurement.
{"formula": "Na2(BrO3)(ClO3)", "space_group": "P2_1", "property": "spin–orbit splittings at the band edges", "method": {"name": "r²SCAN with spin–orbit coupling", "program": "dft", "known_error": "In our tests on 11 semiconductors with no atom heavier than tellurium, r²SCAN's split-off energies were typically 5% under the measured ones (in Carrier and Wei, arXiv:cond-mat/0403409), while its gaps are usually too narrow, and its spin splittings have had only one test against measurement (Sakano et al., arXiv:1205.3005)."}, "notes": ["The bands, and so the gap, were made self-consistent with spin–orbit coupling, with no atom moved.", "Coordinates of k are in the reciprocal axes of the conventional cell.", "The remaining notes are on the crystal's structure and ground state.", "The gap in r²SCAN is typically 20 to 30% too narrow, by our tests."], "structure": {"cell": {"a": 6.621, "b": 6.606, "c": 6.619, "beta": 90.88}, "sites": [["Na", "2a", 0.0764, 0, 0.3167], ["Na", "2a", 0.4268, 0.8531, 0.8282], ["Br", "2a", 0.4018, 0.3343, 0.654], ["Cl", "2a", 0.0832, 0.5152, 0.166], ["O", "2a", 0.0017, 0.1281, 0.658], ["O", "2a", 0.0924, 0.9306, 0.95], ["O", "2a", 0.1969, 0.3385, 0.2527], ["O", "2a", 0.2823, 0.5308, 0.7529], ["O", "2a", 0.4014, 0.9367, 0.4625], ["O", "2a", 0.4969, 0.7142, 0.1491]], "relaxed_in": "r²SCAN", "starting_structure": "a calculated one from the Materials Project"}, "values": {"r²SCAN_gap_without_the_coupling_eV": 5.32, "r²SCAN_gap_with_the_coupling_eV": 5.25, "valence_top_at": "near k = (0.46, 0, −0.04)", "conduction_bottom_at": "near k = (0.25, 0, −0.33)", "valence_spin_splitting_meV": 1, "valence_spin_splitting_coefficient_α_eV_Å": "under 0.05", "conduction_spin_splitting_meV": 74}, "ground_state": {"method": "r²SCAN", "program": "dft", "energy_above_hull_meV_per_atom": 127, "magnetic_order": "none"}, "notes_on_the_results": {"notes": ["Without the coupling, neither edge is a threefold level that lies clear of the other bands, so no split-off energy is given.", "Spins at the valence edge: the band's two branches lie 1.4 meV apart. The edge lies 0.056 Å⁻¹ from the zone-boundary point k = (0.5, 0, 0), where time reversal makes them meet, and under 1 meV higher than the band there. Near that point they have no splitting that is linear in k, or one with a coefficient under 0.05 eV Å. The fit gives about 0.015, which is too small to be resolved here.", "Spins at the conduction edge: the band's two branches lie 74 meV apart, with their spins roughly along [1 0 1]. The edge is a valley away from the k-points at which time reversal makes them meet, so it has no linear coefficient. Of such points the band comes nearest to the edge at the zone-boundary point k = (0, 0, 0.5), 29 meV higher, near which its branches part by 2αk, with α of 0.17 eV Å along [2 0 1] and 0.10 across it."]}, "run_times": {"this_property": ["r²SCAN+SOC single point with band energies (20 atoms, 36 k-points, with a search for the band edges over many further k-points): 47 s on 16 vCPUs (AMD EPYC)."]}}